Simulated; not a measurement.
{"film": "amorphous InGaZnO₄ (cooled at 3 K/ps)", "defect": "one F in place of an O", "series": "F atoms in place of O in amorphous InGaZnO₄ (cooled at 3 K/ps), from site to site", "method": "Plane-wave PAW DFT in our DFT code, at the one k-point (¼, ¼, ¼) and at the film's own fixed lattice. r²SCAN found the structures, with the middle of a smooth cutoff at 330 eV in the searches and then at 540 eV. HSE06, DD-PBE0 and HISS are single points at those structures, at 510 eV. DD-PBE0 has 1/ε∞ = 0.275 of exact exchange, by the film's calculated ε∞, and HISS is a double range-separated hybrid. An even number of electrons was relaxed without spin, and then tested for a lower magnetic state in r²SCAN, but not in the hybrids. \"HSE06, relaxed\" is no single point, but has each structure converged again in HSE06. At each charge DFT relaxed starting structures about the site. Where a first round of those gave a form of the wanted sort, with an even number of electrons, a learned potential proposed more. The lowest form of that sort was taken, which needn't be the lowest in the cell. Where hops were searched, it then settled, step by step, into any lower minimum that it reaches with its charge kept, either over less than 0.2 eV or, if that minimum is no hop away, by a way no higher than its lowest hop. The film wasn't annealed about it. At +1 it's the ion F⁻ at the chosen O's site, or within 2.5 Å of it. At −1, r²SCAN searched for a form that traps two further electrons on metals, of which one lies within 4.2 Å of that site or of the ion. Where there is none, or the level (+1/−1) lies over the conduction edge, it's a shallow donor as far as this search shows, and any such trap is at most metastable. Its starts had the ion at or beside its site, so that form and level are for an ion that has had no time to diffuse away. Parting into a neutral vacancy and a distant ion is often lower, and is estimated apart, where both were calculated. That adds the vacancy's formation energy to that of the added ion that is its cell's lowest in r²SCAN, with no interaction or barrier. Charge 0 wasn't searched, since all three traps of one electron that we tested gave it to the band in a larger cell. A formation energy has the Fermi level at the same method's conduction edge, counts F from ½F₂ and O from ½O₂ at rest, and has Kumagai and Oba's correction for a charge's images. A level (q/q′) is the Fermi level at which those charges' lowest forms tie. Unless they say otherwise, levels are counted from the same method's conduction edge in the perfect cell, with its atoms at rest, so a positive one is in the band. The valence edge is that cell's highest filled level, and a level under it means that the holes would rather be in the band. Two charges' forms may lie at different places, and what is calculated from both then includes the energy of that move. The edges are from a 2×2×2 mesh through Γ. Electrons that spread over more than a quarter of the atoms are the band's, and give no value. Atoms' charges and spins, lengths and harmonic wavenumbers are r²SCAN's, the last with all but the defect's own atoms held. A free energy adds the ideal gases, those atoms' modes and an O₂'s spin states, less the chosen O's three modes for each O of the film that those atoms include or replace, and no other change in the film's vibrations or edges. To see whether the glass itself had relaxed, each of r²SCAN's forms was undone and relaxed, which can miss a gain. A form one hop away wasn't, and may include one. It's the end of a hop that was recorded, and others may end lower. In, Ga and Zn count as bonded to O, F or N within 2.65, 2.35 and 2.5 Å, and to Cl within 0.35 more. Two anions are bonded within 2.1 Å, or 2.3 with Cl. A metal's count of O leaves out an added O₂. Its bond to O is broken or made if it passes that length by 0.15 Å on both sides. Coordinates are in Å from the middle of the defect's anions, or from the O that has most of a lone hole, as are a form's distances to the chosen site and to other forms. The film's change leaves out any atom that is added or taken out, with its bonds.", "film's_making": "The film is modelled by 8 cubic, periodic and stoichiometric cells of 168 atoms, with no surface and no hydrogen of their own. A learned potential cooled each from a melt, at 3 K/ps from 1,900 to 700 K, at no pressure. r²SCAN relaxed the cells to zero pressure, though a cube keeps a shear stress of about 1 GPa, and aged them: it put a vacancy (neutral, and +2) or a proton at each O, or a hydride beside each metal atom, relaxed, undid that and relaxed again, and kept any form that was over 0.04 eV lower with no O–O or metal–metal bond. A wider search can still find lower ones. A sputtered or ALD film isn't made so, and its structure may differ.", "known_errors": "At 30 sites of ten such defects in three compositions, r²SCAN's search was repeated with up to twice the starts and other random shakes. Of their 55 forms, 51 kept their energy within 0.05 eV. The other four differed by 0.3 to 0.5 eV (20 to 35% of r²SCAN's mean gap), two each way, so a search can miss a lower form. The two that fell were among the five traps beside F or Cl, so the level (+1/−1) may well be too high, there by 0.15 eV. In cells four times as large, relaxed again in r²SCAN at the lower cutoff and with no new search, 55 formation energies moved by 0.13 eV, and 39 levels by 0.12 (root mean squares; both about 9% of that gap). Those of charged added O, of two holes and of two trapped electrons moved by up to 0.5. At the same structures, 16 r²SCAN levels differed in VASP by 0.04 eV, and 47 formation energies by 0.08 (root mean squares; 3 and 6% of that gap). From each method's conduction edge, 27 two-electron levels of added O, and of N, F or Cl in an O's place, lay on average 0.60 eV higher in r²SCAN than in the RPA with G₀W₀'s edge, and 0.42 higher in HSE06 (20 and 14% of G₀W₀'s gap). DD-PBE0's and HISS's differed from the RPA's by 2 and 4% of it (root mean squares).", "lab_check": "No energy or level of this defect in an amorphous film was compared with a measurement, so those and their trends with composition are unchecked. In crystals, the enthalpies of making ZnF₂ and GaF₃ from their metals' oxides and F₂, with O₂ given off, were compared with measured ones, at 298 K and with r²SCAN's harmonic modes. HSE06's were 2.5% off (0.05 eV for each F; a root mean square), within our bar of 0.2 eV, r²SCAN's and DD-PBE0's 3%, and HISS's 6%. In crystalline In₂O₃ and ZnO, r²SCAN's search found no form that traps further electrons. That agrees with measured films of In₂O₃ and (Mg,Zn)O, in which F is a shallow donor, though most of their F gives no carrier. HSE06's gap of amorphous InGaZnO₄ is 21% under measured ones, and DD-PBE0's and HISS's are 8 to 9% over.", "cell": {"atoms": "In24 Ga24 Zn24 O96", "side_Å": 12.76, "film's_density_g/cm³": 5.88}, "site": "cell 4, site 88 (In2Ga), an O that was chosen at random, apart from its cell's others", "that_O_in_the_perfect_film": {"its_metals_(and_how_many_O_each_has)": "Ga at 1.84 Å (4 O), In at 2.06 Å (6 O), In at 2.12 Å (6 O)", "Bader_charge_e": -1.28, "electron's_potential_energy_over_the_mean_at_O_eV": -0.09, "atoms_within_3.5_Å_of_it_xyz": "O 0.00 0.00 0.00; Ga 0.22 1.54 0.99; In 0.09 0.11 -2.05; In 1.08 -1.75 0.49; O -1.36 2.35 0.60; O 2.43 -0.43 1.49; O 1.91 -1.32 -1.75; O 0.00 -1.79 2.40; O 1.77 1.52 -2.05; O 0.37 1.35 2.81; O -2.29 -2.16 0.17; O -3.16 0.53 -0.47; Ga -2.80 -1.07 -1.27; O -1.57 -1.18 -2.61; O 1.59 2.84 0.59; Zn -2.24 -1.48 2.15"}, "cell's_gap_eV": {"r²SCAN": 1.55, "HSE06": 2.65, "DD-PBE0": 3.59, "HISS": 3.59, "HSE06, relaxed": 2.69}, "calculated_static_permittivity_in_the_correction": 12.8, "charges": [{"charge": "+1", "starting_structures": "34", "it_is": "a fluoride ion", "its_anions": [{"atom": "F", "its_metals_(and_how_many_O_each_has)": "Ga at 1.92 Å (3 O), In at 2.19 Å (5 O), In at 2.40 Å (5 O)", "Bader_charge_e": -0.79}], "from_the_chosen_site_Å": 0.11, "film's_change": {"furthest_move": "Zn by 1.19 Å", "move_over_0.5_Å": "2 Zn", "bonds_broken": "2 Zn–O", "bonds_made": "3 Zn–O"}, "atoms_within_3.5_Å_xyz": "F 0.00 0.00 0.00; Ga 0.21 1.61 1.01; In 0.01 0.08 -2.19; In 1.34 -1.97 0.26; O -1.41 2.19 0.53; O 1.65 -1.24 -1.80; O 2.41 -0.50 1.32; O 0.06 -1.90 2.19; O 1.66 1.49 -2.09; O 0.40 1.27 2.78; O -2.32 -2.20 0.07; O 1.59 2.78 0.55; O -3.22 0.46 -0.57; O -1.60 -1.24 -2.68; Ga -2.87 -1.14 -1.38; Zn -2.25 -1.57 2.04", "its_own_atoms'_wavenumbers_cm⁻¹": [419, 294, 218], "formation_energy_eV": {"r²SCAN": -0.81, "HSE06": -0.58, "DD-PBE0": -0.19, "HISS": -0.17, "HSE06, relaxed": -0.55}, "of_which_the_images'_correction_in_r²SCAN_eV": 0.11, "to_add_for_a_free_energy_eV": {"against": "1 bar of F₂ and 0.2 bar of O₂", "100 °C": -0.06}}, {"charge": "−1", "starting_structures": "41, of which 22 shared their charge with a band, or had no bond to hold it", "it_is": "a fluoride ion, with two electrons trapped near it", "its_anions": [{"atom": "F", "its_metals_(and_how_many_O_each_has)": "Ga at 1.99 Å (2 O), In at 2.12 Å (5 O), In at 2.32 Å (5 O)", "Bader_charge_e": -0.79}], "trapped_electrons": {"of_the_highest_filled_level": "Ga with 2 O has 23% (and gains 0.71 e), Zn with 3 O has 20% (and gains 0.43 e)", "closest_of_those_metals": "Ga–Zn at 2.37 Å, against 4.06 in the perfect film"}, "from_the_chosen_site_Å": 0.12, "film's_change": {"furthest_move": "Ga by 1.68 Å", "move_over_0.5_Å": "1 Ga, 3 Zn and 1 O", "bonds_broken": "1 Ga–O and 5 Zn–O", "bonds_made": "4 Zn–O"}, "atoms_within_3.5_Å_xyz": "F 0.00 0.00 0.00; Ga -1.06 0.72 1.53; In 0.08 0.30 -2.10; In 1.46 -1.78 0.31; O 1.72 -1.06 -1.79; O -1.53 2.28 0.68; O 2.55 -0.35 1.39; O 0.38 -1.82 2.27; O 0.21 1.37 2.79; O -2.36 -2.11 -0.08; O 1.76 1.66 -2.05; Zn -2.26 -1.31 1.83; O -1.56 -1.03 -2.69; O -3.24 0.63 -0.59; Ga -2.90 -0.94 -1.46", "its_own_atoms'_wavenumbers_cm⁻¹": [429, 284, 145], "trapped_electrons'_Kohn–Sham_level_from_the_conduction_edge_eV": {"r²SCAN": -0.38, "HSE06": -1.01, "DD-PBE0": -1.86, "HISS": -1.61, "HSE06, relaxed": -1.1}, "formation_energy_eV": {"r²SCAN": 1.21, "HSE06": 1.03, "DD-PBE0": 0.64, "HISS": 0.75, "HSE06, relaxed": 1.0}, "of_which_the_images'_correction_in_r²SCAN_eV": 0.1, "to_add_for_a_free_energy_eV": {"against": "1 bar of F₂ and 0.2 bar of O₂", "100 °C": -0.08}}], "between_the_charges'_forms_in_r²SCAN_Å": {"+1 and −1": 0.2}, "levels_from_the_conduction_edge_eV": {"(+1/−1)": {"r²SCAN": 1.01, "HSE06": 0.81, "DD-PBE0": 0.41, "HISS": 0.46, "HSE06, relaxed": 0.77}}, "stablest_of_these_charges_at_the_conduction_edge,_before_any_hop": {"r²SCAN": "+1", "HSE06": "+1", "DD-PBE0": "+1", "HISS": "+1", "HSE06, relaxed": "+1"}, "those_methods_agree_on_it": true, "formation_energy_of_this_site's_bare_vacancy,_before_any_settling_elsewhere,_by_charge_eV": {"+2": {"r²SCAN": 3.47, "HSE06": 3.74, "DD-PBE0": 4.62, "HISS": 5.06, "HSE06, relaxed": 3.78}, "0": {"r²SCAN": 3.78, "HSE06": 3.61, "DD-PBE0": 3.68, "HISS": 4.09, "HSE06, relaxed": 3.61}}, "energy_of_filling_it_from_½F₂,_with_electrons_at_the_conduction_edge_eV": {"from charge 0 to +1": {"r²SCAN": -4.59, "HSE06": -4.19, "DD-PBE0": -3.87, "HISS": -4.27, "HSE06, relaxed": -4.16}, "from charge +2 to +1": {"r²SCAN": -4.28, "HSE06": -4.32, "DD-PBE0": -4.81, "HISS": -5.24, "HSE06, relaxed": -4.33}}, "if_it_parts_into_that_vacancy_and_a_distant_ion": {"added_ions_compared_in_this_cell": 2, "formation_energy_of_the_lowest_at_−1_eV": {"r²SCAN": -3.02, "HSE06": -3.0, "DD-PBE0": -3.45, "HISS": -3.71, "HSE06, relaxed": -3.02}, "its_sum_with_the_neutral_vacancy's_eV": {"r²SCAN": 0.76, "HSE06": 0.62, "DD-PBE0": 0.22, "HISS": 0.38, "HSE06, relaxed": 0.58}, "that_sum_over_the_searched_form_at_−1_eV": {"r²SCAN": -0.45, "HSE06": -0.41, "DD-PBE0": -0.41, "HISS": -0.37, "HSE06, relaxed": -0.41}, "level_(+1/−1)_with_that_sum,_from_the_conduction_edge_eV": {"r²SCAN": 0.79, "HSE06": 0.6, "DD-PBE0": 0.21, "HISS": 0.28, "HSE06, relaxed": 0.57}}, "notes": ["At charge −1, in r²SCAN, the highest filled level lies within 0.55 eV of the conduction edge, so in a larger cell the band may take its electrons.", "In r²SCAN, HSE06, DD-PBE0, HISS and relaxed HSE06 it's a shallow donor here, unless the ion can leave its site behind, and this form at −1 is at most metastable."], "note_on_the_runs": "A run of rough relaxations has up to four, with the time of all and the steps of the longest.", "run_times": ["rough r²SCAN relaxations of a search, in our DFT code, 31 runs (168 atoms): 89 to 1,978 s each on 4 vCPUs (AMD EPYC, Intel Xeon).", "relaxations with a learned potential, and not DFT (168 atoms): 6 s on one shared H100.", "r²SCAN relaxation and single point, in our DFT code, 5 runs (168 atoms): 226 to 458 s each on 8 vCPUs (AMD EPYC, Intel Xeon).", "single points in HSE06, DD-PBE0, HISS, with the search for lower states, in our DFT code, 2 runs (168 atoms): 48 to 50 s each on one H100.", "HSE06 relaxation and single point, in our DFT code, 2 runs (168 atoms): 26 to 36 s each on one H100.", "r²SCAN force constants by finite differences, in our DFT code, 3 runs (168 atoms): 193 to 334 s each on 8 vCPUs (AMD EPYC, Intel Xeon).", "the molecule F₂ in each method, with its modes, in our DFT code (2 atoms): 213 s on 8 vCPUs (Intel Xeon).", "the molecule O₂ in each method, in our DFT code (2 atoms): 256 s on 8 vCPUs (AMD EPYC).", "rough r²SCAN relaxations of a search, in our DFT code (168 atoms): 49 s on 8 vCPUs (AMD EPYC).", "single points in HSE06, DD-PBE0, HISS, with the search for lower states, in our DFT code (168 atoms): 43 s on one H200.", "HSE06 relaxation and single point, in our DFT code (168 atoms): 19 s on one H200.", "single points in r²SCAN, HSE06, DD-PBE0, HISS, with the search for lower states, in our DFT code (168 atoms): 173 s on one H200.", "single points in HSE06, with the search for lower states, in our DFT code (168 atoms): 38 s on one H200."]}